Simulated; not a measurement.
{"formula": "C7H8ClNOZn", "space_group": "P2_12_12_1", "property": "relaxed structure and formation energy", "method": {"name": "r²SCAN+rVV10", "program": "dft", "known_error": "On molecular and organic crystals with hydrogen in our tests, none with a Hubbard U, it put 14 formation energies 0.1 eV per atom below their measured enthalpies, and made volumes 5% too small, on average. Its competing phases and elements may have used any of our builds. Put on one zero, their energies agreed within 0.13 meV per atom in nine of ten, but about one magnetic run in fifty ended in another state."}, "notes": ["DFT took every step of the relaxation. No distortion of lower symmetry was looked for, except any that an order of spins or orbitals brings, so the crystal may be unstable against one.", "The hull is built from a list of measured and predicted phases of these elements, in the same method. Most of those were relaxed by a learned potential and then loosely by DFT, which in a few left the potential's cell as it was.", "The formation energy leaves out zero-point energy, which matters with so much hydrogen.", "An organic compound can lie far above the hull and still keep, since its bonds change only over high barriers.", "The groups are judged by their atoms' distances, and leave out bonds to metals.", "A label such as H1 counts that element's sites, in the structure's order.", "The formation energy is relative to N₂ molecules, H₂ molecules, hcp Zn, graphite, O₂ molecules and Cl₂ molecules.", "Our list of phases has no other structure of this formula, so none was compared.", "The gap in r²SCAN+rVV10 is typically 20 to 30% too narrow, by our tests."], "values": {"formation_energy_eV_per_atom": -0.301, "energy_above_hull_meV_per_atom": 165, "cohesive_energy_eV_per_atom": 4.68, "band_gap_eV": 3.59, "gap_is_direct": false, "least_direct_gap_eV": 3.61, "density_g_per_cm3": 1.86, "volume_Å3_per_atom": 10.5, "magnetic_order": "none", "covalent_groups_of_non_metals_per_formula_unit": {"C7H8NO": 1}, "dimensions_of_bonding": 1, "is_polar": false, "nearest_neighbours_Å": {"H–C": 1.08, "N–C": 1.34, "C–O": 1.4, "Zn–O": 1.94, "Zn–Cl": 2.2}, "neighbours": {"N": "2 C at 1.34 and 1.35 Å (120° apart) and 1 Zn at 2.03 Å", "H1, H2, H3, H4, H5, H6, H7 and H8": "1 C at 1.08 to 1.10 Å", "Zn": "2 O at 1.94 and 1.96 Å, 1 N at 2.03 Å and 1 Cl at 2.20 Å [ZnO₂NCl, with angles of 83 to 127°]", "C1, C3 and C7": "1 H at 1.08 to 1.09 Å and 2 C at 1.38 to 1.39 Å (C–C–C 119 to 120°)", "C2 and C4": "1 N at 1.34 to 1.35 Å and 2 C at 1.39 to 1.50 Å", "C5": "2 H at 1.10 Å (107° apart), 1 O at 1.40 Å and 1 C at 1.50 Å (O–C–C 112°)", "C6": "3 H (2 at 1.09 and 1 at 1.10 Å) and 1 C at 1.49 Å", "O": "1 C at 1.40 Å and 2 Zn at 1.94 and 1.96 Å", "Cl": "1 Zn at 2.20 Å"}, "shortest_distances_of_other_pairs_Å": {"Zn–Zn": 3.44}, "lowest_mixture_of_other_formulas": [{"formula": "NH4Cl", "space_group": "P-43m", "share_of_atoms": 0.316, "formation_energy_eV_per_atom": -0.706, "structure_is_from": "the Materials Project"}, {"formula": "C", "share_of_atoms": 0.316}, {"formula": "CH4", "space_group": "I-43m", "share_of_atoms": 0.263, "formation_energy_eV_per_atom": -0.258, "structure_is_from": "the Materials Project"}, {"formula": "ZnO", "space_group": "P6_3mc", "share_of_atoms": 0.105, "formation_energy_eV_per_atom": -1.665, "structure_is_from": "the Materials Project"}], "energy_above_that_mixture_meV_per_atom": 165}, "structure": {"cell": {"a": 4.767, "b": 9.188, "c": 18.217}, "sites": [["N", "4a", -0.0134, 0.0781, 0.1071], ["H", "4a", -0.0121, 0.06, 0.5254], ["H", "4a", -0.0225, 0.3458, 0.7752], ["H", "4a", 0.1531, 0.2259, 0.8362], ["H", "4a", 0.0534, 0.6059, 0.7822], ["H", "4a", 0.1446, 0.7352, 0.0587], ["H", "4a", 0.1767, 0.711, 0.256], ["H", "4a", 0.2261, 0.1837, 0.3487], ["H", "4a", 0.2596, 0.0357, 0.4608], ["Zn", "4a", 0.1165, 0.2731, 0.0671], ["C", "4a", 0.0376, 0.8231, 0.0868], ["C", "4a", 0.1075, 0.9667, 0.0715], ["C", "4a", 0.1663, 0.2951, 0.3609], ["C", "4a", 0.2076, 0.5523, 0.3405], ["C", "4a", 0.1785, 0.9966, 0.5138], ["C", "4a", 0.1791, 0.3199, 0.8002], ["C", "4a", 0.2097, 0.5889, 0.8243], ["O", "4a", 0.1195, 0.8478, 0.5113], ["Cl", "4a", 0.2447, 0.5361, 0.6308]], "relaxed_in": "r²SCAN+rVV10", "before_relaxation": {"source": "a measured one from the Crystallography Open Database", "space_group": "P2_12_12_1", "cell": {"a": 5.067, "b": 9.179, "c": 18.293}, "sites": [["N", "4a", 0.0024, 0.0836, 0.1064], ["H", "4a", 0.02, 0.0487, 0.5255], ["H", "4a", 0.1003, 0.3405, 0.7623], ["H", "4a", 0.1027, 0.2546, 0.8364], ["H", "4a", 0.1161, 0.5968, 0.7868], ["H", "4a", 0.1287, 0.7492, 0.0655], ["H", "4a", 0.1505, 0.7504, 0.2848], ["H", "4a", 0.1905, 0.2071, 0.3464], ["H", "4a", 0.2447, 0.0306, 0.4673], ["Zn", "4a", 0.1235, 0.2778, 0.0628], ["C", "4a", 0.0475, 0.8267, 0.0892], ["C", "4a", 0.1147, 0.97, 0.072], ["C", "4a", 0.1409, 0.3018, 0.358], ["C", "4a", 0.1798, 0.5594, 0.3405], ["C", "4a", 0.1814, 0.9965, 0.5143], ["C", "4a", 0.2081, 0.3095, 0.8026], ["C", "4a", 0.2438, 0.5812, 0.8225], ["O", "4a", 0.1258, 0.8458, 0.5096], ["Cl", "4a", 0.227, 0.5327, 0.6249]]}}, "measured": ["Measured at 200 K: a = 5.067 Å, b = 9.179 Å and c = 18.293 Å (Inorganic Chemistry, 2008; COD 4304284). The relaxed volume is 6.2% smaller. In the measured cell, the relaxed fractional coordinates put every atom but H within 0.19 Å of its measured place, and every H within 0.67 Å. A measured place of H is often rough, above all where it was found with X-rays, which hardly see H and put it too near the atom that it is bonded to."], "notes_on_the_results": {"notes": ["Its volume ends 6% smaller than in the measured structure from which it began. The calculation leaves out thermal and zero-point expansion.", "Through its 1 N, 2 O and 1 Cl, Zn shares corners with 2 Zn (Zn–O–Zn 124°). That count leaves out C.", "The strongest bonds, judged by their lengths, form chains, and the shortest contact between those is H–H at 2.31 Å. Between atoms other than H it is C–Cl at 3.55 Å.", "No moments survive from a start with parallel spins.", "The band gap is indirect, from the zone-boundary point k = (0, 0.5, 0) to Γ. The least direct gap lies at Γ. Here k is in the reciprocal axes of the conventional cell."]}, "run_times": {"relaxation_and_ground_state": ["The learned potential PET-MAD, first guess at the structure, which DFT may not use (76 atoms): 45 s on 4 vCPUs (AMD EPYC).", "r²SCAN+rVV10 single point, 2 runs (76 atoms, 12 k-points, spin-polarised): 21 to 23 s each on 16 vCPUs (AMD EPYC).", "r²SCAN+rVV10 relaxation, 7 runs (76 atoms): from 10 s (8 k-points, 2 steps) to 65 s (12 k-points, 13 steps) on 16 vCPUs (AMD EPYC), summing to 3.9 min.", "r²SCAN+rVV10 single point with band energies, 2 runs (76 atoms, 12 k-points): 18 s (bands at 8 k-points) and 21 s (bands at 33 k-points) on 16 vCPUs (AMD EPYC).", "Together these used 87 vCPU-minutes."]}}